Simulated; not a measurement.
{"formula": "Ba2Ag2SbP", "space_group": "P-6m2", "property": "lattice thermal conductivity", "of": {"temperature_K": 300}, "method": {"name": "the phonons' Boltzmann equation with three-phonon, four-phonon and isotope scattering, and wave-like tunnelling between branches, on forces from r²SCAN+rVV10", "program": "The DFT code, phono3py 4.13 and FourPhonon 1.3, with our own scripts for the force constants", "known_error": "In our test of r²SCAN near 300 K on 44 crystals that are bonded in three dimensions, it lay typically 13% above single crystals' measured values and 50% above polycrystals', and one in ten was off by a factor of 2."}, "notes": ["Sb and P are ordered here on sites with like surroundings, over which a real sample may mix them at random. The conductivity is the ordered model's. Scattering by disorder is left out, so the disordered alloy's may be several times lower, above all where it mixes unlike masses.", "The conductivity is a mean over directions, for the perfect lattice as it is at 0 K, whether or not that survives to this temperature.", "The force constants were fitted to the forces in 124 randomly displaced supercells, without the long-range forces of Born charges, for which the crystal's gap in r²SCAN+rVV10 is too narrow.", "The strongest bonds set the cubic forces' share, which says little of a loosely held atom.", "The carriers' medians are weighted by the heat that each mode carries, and that of the free path needn't be the product of the other two. These medians follow whichever modes still carry the heat, so more scattering can raise them.", "Branches are counted from the lowest at each wavevector.", "The phonons' mesh has 2,025 wavevectors, and a listed mode's share of the heat is that of all its equivalent wavevectors together. The modes nearest Γ also stand for the longer waves that the mesh misses, so their shares, and those of the lowest frequencies, depend on the mesh.", "Tunnelling between branches is in the conductivity, and is left out of the shares of the heat and of the medians.", "An element's sites are numbered in the order in which the structure lists them.", "Wavevectors q are in the reciprocal axes of the conventional cell.", "The values leave out spin–orbit coupling.", "The remaining notes are on the crystal's structure and ground state.", "The ground state's two gaps alone don't show whether spin–orbit coupling has inverted the bands.", "With spin–orbit coupling a gap in r²SCAN+rVV10 is usually too narrow, unless the bands are inverted, so it needn't be nearer the real one than the gap without."], "caution": "Some of these results are doubtful; see the notes after them.", "values": {"conductivity_W_per_m_K": 1.9, "conductivity_by_axis_W_per_m_K": {"a": 2.0, "b": 2.0, "c": 1.7}, "isotopically_pure_conductivity_W_per_m_K": 1.9, "conductivity_in_100_nm_grains_W_per_m_K": 1.5, "conductivity_by_axis_within_one_100_nm_grain_W_per_m_K": {"a": 1.6, "b": 1.6, "c": 1.2}, "frequency_below_which_heat_is_carried_in_100_nm_grains_cm-1": {"50%": 53, "90%": 102}, "percent_of_heat_by_the_lowest_three_branches_in_100_nm_grains": 55, "lattice_thermal_diffusivity_mm2_per_s": 1.3, "isochoric_heat_capacity_MJ_per_m3_K": 1.41, "heat_carriers": {"median_free_path_nm": 19, "median_speed_km_per_s": 1.8, "median_lifetime_ps": 10, "percent_of_heat_capacity_that_carries_half_the_heat": 1.9}, "frequency_below_which_heat_is_carried_cm-1": {"50%": 46, "90%": 94}, "percent_of_heat_by_frequency_cm-1": {"0 to 20": 12, "20 to 40": 29, "40 to 60": 27, "60 to 80": 14, "80 to 100": 9, "100 to 120": 2, "120 to 140": 1, "over 140": 5}, "percent_of_heat_by_branch": {"1": 18, "2": 17, "3": 28, "4": 6, "5": 6, "6": 3, "7 to 18": 23}, "modes_that_carry_the_most_heat": [{"branch": 3, "at": "q = (1/15, 0, 1/9)", "equivalent_wavevectors": 12, "frequency_cm-1": 26, "speed_km_per_s": 3.8, "lifetime_ps": 18, "percent_of_heat": 3.3}, {"branch": 3, "at": "q = (0, 0, 1/9)", "equivalent_wavevectors": 2, "frequency_cm-1": 13, "speed_km_per_s": 3.2, "lifetime_ps": 160, "percent_of_heat": 3.3}, {"branch": 3, "at": "q = (1/15, 0, 0)", "equivalent_wavevectors": 6, "frequency_cm-1": 23, "speed_km_per_s": 4.1, "lifetime_ps": 24, "percent_of_heat": 3.0}, {"branch": 1, "at": "q = (1/15, 0, 1/9)", "equivalent_wavevectors": 12, "frequency_cm-1": 14, "speed_km_per_s": 2.0, "lifetime_ps": 54, "percent_of_heat": 2.7}, {"branch": 3, "at": "q = (1/15, 0, 2/9)", "equivalent_wavevectors": 12, "frequency_cm-1": 35, "speed_km_per_s": 3.4, "lifetime_ps": 18, "percent_of_heat": 1.9}, {"branch": 2, "at": "q = (1/15, 0, 0)", "equivalent_wavevectors": 6, "frequency_cm-1": 12, "speed_km_per_s": 2.2, "lifetime_ps": 51, "percent_of_heat": 1.9}, {"branch": 2, "at": "q = (1/15, 0, 1/9)", "equivalent_wavevectors": 12, "frequency_cm-1": 15, "speed_km_per_s": 2.1, "lifetime_ps": 31, "percent_of_heat": 1.7}, {"branch": 3, "at": "q = (1/15, 1/15, 1/9)", "equivalent_wavevectors": 12, "frequency_cm-1": 41, "speed_km_per_s": 3.6, "lifetime_ps": 12, "percent_of_heat": 1.6}], "heat_capacity_weighted_anharmonic_linewidth_percent_of_frequency": 2.2, "cubic_forces_at_classical_thermal_displacements_percent_of_harmonic": 21, "four_phonon_percent_of_heat_carrying_phonons_scattering": 13, "tunnelling_percent_of_conductivity": 3}, "structure": {"cell": {"a": 4.683, "c": 9.009}, "sites": [["Ba", "2g", 0, 0, 0.2375], ["Ag", "1c", "1/3", "2/3", 0], ["Ag", "1f", "2/3", "1/3", 0.5], ["Sb", "1d", "1/3", "2/3", 0.5], ["P", "1e", "2/3", "1/3", 0]], "relaxed_in": "r²SCAN+rVV10", "starting_structure": "a calculated one from the Open Quantum Materials Database"}, "ground_state": {"method": "r²SCAN+rVV10", "program": "dft", "energy_above_hull_meV_per_atom": 33, "magnetic_order": "none"}, "notes_on_the_results": {"notes": ["These force constants put the top of the spectrum at 240 cm⁻¹, where frozen waves give 228, so the fit is doubtful.", "The conductivity would be 18% higher without four-phonon scattering, and 1% lower in the relaxation-time approximation.", "Our own correction for the longest sound waves, which phono3py's mesh samples poorly, gives 8% of the conductivity.", "The grains' walls are taken to scatter every phonon. The conductivity in grains includes 0.07 W/(m K) of tunnelling, which was calculated again with the walls' scattering added to the modes' widths. The values by axis within one grain include tunnelling.", "Tunnelling isn't calculated again for the mean values without four-phonon scattering and with one isotope of each element, but is held at 0.07 W/(m K).", "By the fitted force constants, the lowest optical mode at Γ is 60 cm⁻¹, moving the atoms mostly along c, with 68% of its kinetic energy on Ag (68% on Ag2) and 30% on Sb; and the lowest mode of the waves that double the cell, at A, is 35 cm⁻¹, moving the atoms mostly perpendicular to c, with 36% of its kinetic energy on Ba, 32% on Sb and 31% on Ag (31% on Ag2). Under 40 cm⁻¹ the fit can be off by tens of cm⁻¹, and can hide a weak instability. A mode can be low because its atoms are heavy, so these shares needn't show which atom is held most loosely.", "A separate calculation of its harmonic spectrum, by frozen waves, found no imaginary mode at its own wavevectors.", "The remaining notes are on the crystal's structure and ground state.", "In r²SCAN+rVV10, a gap as narrow as this crystal's is often half the real one, or less."]}, "run_times": {"this_property": ["Drawing of randomly displaced supercells: 1 s on 4 vCPUs (Intel Xeon).", "r²SCAN+rVV10 single point, 128 runs: from 7 s (18 atoms, 3×3×3 k-mesh) to 39 s (30 atoms, 64 k-points) on 16 vCPUs (AMD EPYC), summing to 39 min.", "phono3py and FourPhonon, phonon Boltzmann transport with three-phonon scattering and randomly sampled four-phonon processes, after a fit of force constants to given forces (6 atoms, 2,025 three-phonon q-points): 2.4 min on 16 vCPUs (AMD EPYC).", "Together these used 11 vCPU-hours."]}}